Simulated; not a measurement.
{"formula": "HfRuRhGe", "space_group": "I-4m2", "property": "Mössbauer parameters", "of": {"nucleus": "99Ru"}, "method": {"name": "r²SCAN", "program": "dft", "known_error": "In our tests its isomer shifts missed 11 measured ones by 0.06 mm/s on average, of a range of 1.9."}, "notes": ["The parameters are for atoms at rest. Velocities are for the γ ray of 89.4 keV. The coupling is eQVzz, for the excited level's tabulated quadrupole moment Q of +231 mb (Stone, IAEA, INDC(NDS)-0833, 2021).", "The isomer shift is against Ru metal, from the density at the nucleus by a straight line that is fitted to the measured shifts of 11 sites. Four of those are complex ions, which we calculated in salts of our own choice. We haven't compared this nucleus's calculated couplings with measured ones.", "Spin–orbit coupling is left out, which can move the gradients at and beside Hf. In our tests it moved some heavy elements' by next to nothing, and Bi's in Bi₂Se₃ by over half."], "structure": {"cell": {"a": 4.202, "c": 6.897}, "sites": [["Hf", "2a", 0, 0, 0], ["Ru", "2c", 0, 0.5, 0.25], ["Rh", "2d", 0, 0.5, 0.75], ["Ge", "2b", 0, 0, 0.5]], "relaxed_in": "r²SCAN", "starting_structure": "a calculated one from the Alexandria database"}, "values": {"sites": {"Ru": {"isomer_shift_mm_per_s": -0.48, "quadrupole_coupling_mm_per_s": 0.26, "Vzz_1e21_V_per_m2": 3.31, "asymmetry": 0, "Vzz_axis": "along c"}}}, "ground_state": {"method": "r²SCAN", "program": "dft", "energy_above_hull_meV_per_atom": 91, "magnetic_order": "none"}, "notes_on_the_results": {"notes": ["By Löwdin's projections, Ru's d orbitals hold 7.53 electrons, and dxy + dx²−y² − (dxz + dyz)/2 − dz² is −0.07, with z along the axis of Vzz. These counts move charge from anions to cations, so they compare only between sites with like neighbours, and to about 0.03 electron. A positive imbalance makes Vzz more positive, but uneven p orbitals, which aren't counted, often outweigh it."]}, "run_times": {"this_property": ["r²SCAN single point with electric field gradients (4 atoms, 18,000 k-points): 32 s on 16 vCPUs (AMD EPYC).", "r²SCAN single point with electric field gradients (4 atoms, 6,400 k-points): 49 s on 4 vCPUs (AMD EPYC).", "r²SCAN single point (4 atoms, 3,456 k-points): 52 s on 4 vCPUs (Intel Xeon).", "Together these used 15 vCPU-minutes."]}}